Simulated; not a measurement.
{"series": "On β-ZrF₄(100), one Zr atom takes one dmae after another", "what_changes": "their number", "about": "These values are gathered from the members' own records, and the series may have further members that aren't given here. A pair of members is compared in the methods that have both. The methods disagree on it if two put it in opposite orders, each by more than any stated margin, and it's otherwise too close to tell if one is within that margin. Signs are counted likewise. A percentage is null where the mean size is within the margin. Agreement between methods doesn't show that they're right.", "quantities": [{"quantity": "the energy to take up the last ligand from its acid, in eV", "methods_and_checks": ["A model of a step in thermal atomic layer etching. Materials and reagents are varied systematically, so this pair needn't be a known or workable etch. Each value is the energy of its equation's right side less the left, so a large positive one is a very unfavourable step. What isn't in square brackets is a gas. Each gas is the one written molecule, though some would condense or form dimers, as those of Al and Ga do strongly. Plane-wave PAW DFT, with no zero-point terms. Learned potentials proposed the structures, r²SCAN+rVV10 converged them, and any other method is a single point on those. RPBE has no dispersion term, so can put a state that dispersion binds, as it does a large adsorbed molecule, far too high. This sort missed our check against the temperatures at which chlorosilanes and TiCl₄ begin to etch fluoride powders, which tests only an order. Over 17 cases, the energy of an atom's whole removal from one flat face in r²SCAN+rVV10 put 28 of 38 like pairs (74%) in the measured order, where the mark was 75% and chance gives 50%. Those cases rest on seven slabs, and no other ligand or sort of surface was tested. With two or more ligands on the atom, one search alone can miss a far lower form. "], "members": [{"member": "1", "note": "[surface] + Hdmae → [Zr with 1 dmae] + HF. dmae is 2-dimethylaminoethoxide.", "r²SCAN+rVV10": -1.12, "HSE06-D3(BJ)": -1.07, "rev-vdW-DF2": -0.95, "RPBE": 0.04, "ωB97M-V": -1.16}, {"member": "2", "note": "[Zr with 1 dmae] + Hdmae → [Zr with 2 dmae] + HF. dmae is 2-dimethylaminoethoxide.", "r²SCAN+rVV10": -0.25, "HSE06-D3(BJ)": -0.15, "rev-vdW-DF2": -0.04, "ωB97M-V": -0.32}, {"member": "3", "note": "[Zr with 2 dmae] + Hdmae → [Zr with 3 dmae] + HF. dmae is 2-dimethylaminoethoxide.", "r²SCAN+rVV10": 0.48, "HSE06-D3(BJ)": 0.47, "rev-vdW-DF2": 0.54, "ωB97M-V": 0.41}]}, {"quantity": "the energy for the atom to leave with its ligands, in eV", "methods_and_checks": ["A model of a step in thermal atomic layer etching. Materials and reagents are varied systematically, so this pair needn't be a known or workable etch. Each value is the energy of its equation's right side less the left, so a large positive one is a very unfavourable step. What isn't in square brackets is a gas. Each gas is the one written molecule, though some would condense or form dimers, as those of Al and Ga do strongly. Plane-wave PAW DFT, with no zero-point terms. Learned potentials proposed the structures, r²SCAN+rVV10 converged them, and any other method is a single point on those. RPBE has no dispersion term, so can put a state that dispersion binds, as it does a large adsorbed molecule, far too high. This sort missed our check against the temperatures at which chlorosilanes and TiCl₄ begin to etch fluoride powders, which tests only an order. Over 17 cases, the energy of an atom's whole removal from one flat face in r²SCAN+rVV10 put 28 of 38 like pairs (74%) in the measured order, where the mark was 75% and chance gives 50%. Those cases rest on seven slabs, and no other ligand or sort of surface was tested. With two or more ligands on the atom, one search alone can miss a far lower form. "], "members": [{"member": "1", "note": "[Zr with 1 dmae] → [vacancy] + ZrF₃(dmae).", "r²SCAN+rVV10": 4.28, "HSE06-D3(BJ)": 3.92, "rev-vdW-DF2": 3.31, "RPBE": 0.79, "ωB97M-V": 4.34}, {"member": "2", "note": "[Zr with 2 dmae] → [vacancy] + ZrF₂(dmae)₂.", "r²SCAN+rVV10": 4.52, "HSE06-D3(BJ)": 4.11, "rev-vdW-DF2": 3.41, "RPBE": 0.0, "ωB97M-V": 4.62}, {"member": "3", "note": "[Zr with 3 dmae] → [vacancy] + ZrF(dmae)₃.", "r²SCAN+rVV10": 4.37, "HSE06-D3(BJ)": 4.02, "rev-vdW-DF2": 3.25, "RPBE": -0.44, "ωB97M-V": 4.49}], "agreement": {"margin": 0.03, "all methods but RPBE": {"on_each_member's_sign": {"agree": 3, "disagree": 0}, "on_each_pair's_order": {"agree": 2, "disagree": 1}}, "all methods": {"on_each_member's_sign": {"agree": 1, "disagree": 1, "too_close_to_tell": 1}, "on_each_pair's_order": {"agree": 1, "disagree": 2}}, "HSE06-D3(BJ) against r²SCAN+rVV10": {"on_each_member's_sign": {"agree": 3, "disagree": 0}, "on_each_pair's_order": {"agree": 3, "disagree": 0}, "mean_difference": -0.373, "mean_absolute_difference_as_percent_of_the_mean_size": 8.5, "mean_absolute_difference_in_changes_between_members_as_percent_of_their_mean_size": 25.0}, "rev-vdW-DF2 against r²SCAN+rVV10": {"on_each_member's_sign": {"agree": 3, "disagree": 0}, "on_each_pair's_order": {"agree": 2, "disagree": 1}, "mean_difference": -1.07, "mean_absolute_difference_as_percent_of_the_mean_size": 24.3, "mean_absolute_difference_in_changes_between_members_as_percent_of_their_mean_size": 62.5}, "ωB97M-V against r²SCAN+rVV10": {"on_each_member's_sign": {"agree": 3, "disagree": 0}, "on_each_pair's_order": {"agree": 3, "disagree": 0}, "mean_difference": 0.0933, "mean_absolute_difference_as_percent_of_the_mean_size": 2.1, "mean_absolute_difference_in_changes_between_members_as_percent_of_their_mean_size": 25.0}, "RPBE against r²SCAN+rVV10": {"on_each_member's_sign": {"agree": 1, "disagree": 1, "too_close_to_tell": 1}, "on_each_pair's_order": {"agree": 1, "disagree": 2}, "mean_difference": -4.27, "mean_absolute_difference_as_percent_of_the_mean_size": 97.3, "mean_absolute_difference_in_changes_between_members_as_percent_of_their_mean_size": 550.0}}}, {"quantity": "the energy of the whole removal from this site, in eV", "methods_and_checks": ["A model of a step in thermal atomic layer etching. Materials and reagents are varied systematically, so this pair needn't be a known or workable etch. Each value is the energy of its equation's right side less the left, so a large positive one is a very unfavourable step. What isn't in square brackets is a gas. Each gas is the one written molecule, though some would condense or form dimers, as those of Al and Ga do strongly. Plane-wave PAW DFT, with no zero-point terms. Learned potentials proposed the structures, r²SCAN+rVV10 converged them, and any other method is a single point on those. RPBE has no dispersion term, so can put a state that dispersion binds, as it does a large adsorbed molecule, far too high. This sort missed our check against the temperatures at which chlorosilanes and TiCl₄ begin to etch fluoride powders, which tests only an order. Over 17 cases, the energy of an atom's whole removal from one flat face in r²SCAN+rVV10 put 28 of 38 like pairs (74%) in the measured order, where the mark was 75% and chance gives 50%. Those cases rest on seven slabs, and no other ligand or sort of surface was tested. With two or more ligands on the atom, one search alone can miss a far lower form. "], "members": [{"member": "1", "note": "[surface] + Hdmae → [vacancy] + ZrF₃(dmae) + HF.", "r²SCAN+rVV10": 3.16, "HSE06-D3(BJ)": 2.85, "rev-vdW-DF2": 2.36, "RPBE": 0.83, "ωB97M-V": 3.18}, {"member": "2", "note": "[surface] + 2 Hdmae → [vacancy] + ZrF₂(dmae)₂ + 2 HF.", "r²SCAN+rVV10": 3.15, "HSE06-D3(BJ)": 2.89, "rev-vdW-DF2": 2.43, "RPBE": 1.4, "ωB97M-V": 3.14}, {"member": "3", "note": "[surface] + 3 Hdmae → [vacancy] + ZrF(dmae)₃ + 3 HF.", "r²SCAN+rVV10": 3.49, "HSE06-D3(BJ)": 3.28, "rev-vdW-DF2": 2.8, "RPBE": 2.45, "ωB97M-V": 3.42}], "agreement": {"margin": 0.03, "all methods but RPBE": {"on_each_member's_sign": {"agree": 3, "disagree": 0}, "on_each_pair's_order": {"agree": 2, "disagree": 1}}, "all methods": {"on_each_member's_sign": {"agree": 3, "disagree": 0}, "on_each_pair's_order": {"agree": 2, "disagree": 1}}, "HSE06-D3(BJ) against r²SCAN+rVV10": {"on_each_member's_sign": {"agree": 3, "disagree": 0}, "on_each_pair's_order": {"agree": 2, "disagree": 0, "too_close_to_tell": 1}, "mean_difference": -0.26, "mean_absolute_difference_as_percent_of_the_mean_size": 8.0, "mean_absolute_difference_in_changes_between_members_as_percent_of_their_mean_size": 29.4}, "rev-vdW-DF2 against r²SCAN+rVV10": {"on_each_member's_sign": {"agree": 3, "disagree": 0}, "on_each_pair's_order": {"agree": 2, "disagree": 0, "too_close_to_tell": 1}, "mean_difference": -0.737, "mean_absolute_difference_as_percent_of_the_mean_size": 22.6, "mean_absolute_difference_in_changes_between_members_as_percent_of_their_mean_size": 32.4}, "ωB97M-V against r²SCAN+rVV10": {"on_each_member's_sign": {"agree": 3, "disagree": 0}, "on_each_pair's_order": {"agree": 2, "disagree": 0, "too_close_to_tell": 1}, "mean_difference": -0.02, "mean_absolute_difference_as_percent_of_the_mean_size": 1.0, "mean_absolute_difference_in_changes_between_members_as_percent_of_their_mean_size": 26.5}, "RPBE against r²SCAN+rVV10": {"on_each_member's_sign": {"agree": 3, "disagree": 0}, "on_each_pair's_order": {"agree": 2, "disagree": 0, "too_close_to_tell": 1}, "mean_difference": -1.71, "mean_absolute_difference_as_percent_of_the_mean_size": 52.2, "mean_absolute_difference_in_changes_between_members_as_percent_of_their_mean_size": 379.4}}}, {"quantity": "the energy of the whole removal from the bulk crystal, in eV", "methods_and_checks": ["A model of a step in thermal atomic layer etching. Materials and reagents are varied systematically, so this pair needn't be a known or workable etch. Each value is the energy of its equation's right side less the left, so a large positive one is a very unfavourable step. What isn't in square brackets is a gas. Each gas is the one written molecule, though some would condense or form dimers, as those of Al and Ga do strongly. Plane-wave PAW DFT, with no zero-point terms. Learned potentials proposed the structures, r²SCAN+rVV10 converged them, and any other method is a single point on those. RPBE has no dispersion term, so can put a state that dispersion binds, as it does a large adsorbed molecule, far too high. This sort missed our check against the temperatures at which chlorosilanes and TiCl₄ begin to etch fluoride powders, which tests only an order. Over 17 cases, the energy of an atom's whole removal from one flat face in r²SCAN+rVV10 put 28 of 38 like pairs (74%) in the measured order, where the mark was 75% and chance gives 50%. Those cases rest on seven slabs, and no other ligand or sort of surface was tested. With two or more ligands on the atom, one search alone can miss a far lower form. "], "members": [{"member": "1", "note": "[Zr's share of the crystal] + Hdmae → ZrF₃(dmae) + HF.", "r²SCAN+rVV10": 2.3, "HSE06-D3(BJ)": 2.04, "rev-vdW-DF2": 1.69, "RPBE": 0.56, "ωB97M-V": 2.31}, {"member": "2", "note": "[Zr's share of the crystal] + 2 Hdmae → ZrF₂(dmae)₂ + 2 HF.", "r²SCAN+rVV10": 2.3, "HSE06-D3(BJ)": 2.08, "rev-vdW-DF2": 1.75, "RPBE": 1.13, "ωB97M-V": 2.27}, {"member": "3", "note": "[Zr's share of the crystal] + 3 Hdmae → ZrF(dmae)₃ + 3 HF.", "r²SCAN+rVV10": 2.63, "HSE06-D3(BJ)": 2.47, "rev-vdW-DF2": 2.13, "RPBE": 2.17, "ωB97M-V": 2.54}], "agreement": {"margin": 0.03, "all methods but RPBE": {"on_each_member's_sign": {"agree": 3, "disagree": 0}, "on_each_pair's_order": {"agree": 2, "disagree": 1}}, "all methods": {"on_each_member's_sign": {"agree": 3, "disagree": 0}, "on_each_pair's_order": {"agree": 2, "disagree": 1}}, "HSE06-D3(BJ) against r²SCAN+rVV10": {"on_each_member's_sign": {"agree": 3, "disagree": 0}, "on_each_pair's_order": {"agree": 2, "disagree": 0, "too_close_to_tell": 1}, "mean_difference": -0.213, "mean_absolute_difference_as_percent_of_the_mean_size": 8.9, "mean_absolute_difference_in_changes_between_members_as_percent_of_their_mean_size": 30.3}, "rev-vdW-DF2 against r²SCAN+rVV10": {"on_each_member's_sign": {"agree": 3, "disagree": 0}, "on_each_pair's_order": {"agree": 2, "disagree": 0, "too_close_to_tell": 1}, "mean_difference": -0.553, "mean_absolute_difference_as_percent_of_the_mean_size": 23.0, "mean_absolute_difference_in_changes_between_members_as_percent_of_their_mean_size": 33.3}, "ωB97M-V against r²SCAN+rVV10": {"on_each_member's_sign": {"agree": 3, "disagree": 0}, "on_each_pair's_order": {"agree": 2, "disagree": 0, "too_close_to_tell": 1}, "mean_difference": -0.0367, "mean_absolute_difference_as_percent_of_the_mean_size": 1.8, "mean_absolute_difference_in_changes_between_members_as_percent_of_their_mean_size": 30.3}, "RPBE against r²SCAN+rVV10": {"on_each_member's_sign": {"agree": 3, "disagree": 0}, "on_each_pair's_order": {"agree": 2, "disagree": 0, "too_close_to_tell": 1}, "mean_difference": -1.12, "mean_absolute_difference_as_percent_of_the_mean_size": 46.6, "mean_absolute_difference_in_changes_between_members_as_percent_of_their_mean_size": 387.9}}}]}